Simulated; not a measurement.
{"formula": "Cr2Ru3Ir3", "space_group": "Pm", "property": "Mössbauer parameters", "of": {"nucleus": "99Ru"}, "method": {"name": "r²SCAN", "program": "dft", "known_error": "In our tests its isomer shifts missed 11 measured ones by 0.06 mm/s on average, of a range of 1.9."}, "notes": ["The parameters are for atoms at rest. Velocities are for the γ ray of 89.4 keV. The coupling is eQVzz, for the excited level's tabulated quadrupole moment Q of +231 mb (Stone, IAEA, INDC(NDS)-0833, 2021). A site's number counts its element's sites in the structure's order.", "The hyperfine field rests on the calculated magnetic order, leaves out its orbital and dipolar parts, which can be as large, and isn't given as a value. In our tests on two oxides, with parallel spins, it was 0.9 and 2.9 times the measured one.", "The isomer shift is against Ru metal, from the density at the nucleus by a straight line that is fitted to the measured shifts of 11 sites. Four of those are complex ions, which we calculated in salts of our own choice. We haven't compared this nucleus's calculated couplings with measured ones.", "Spin–orbit coupling is left out, which can move the gradients at and beside Ir. In our tests it moved some heavy elements' by next to nothing, and Bi's in Bi₂Se₃ by over half.", "The gradients are those of the magnetic state, whose order, uneven filling of the orbitals or slight distortion can give a site a gradient or an asymmetry that the structure's symmetry forbids.", "The remaining notes are on the crystal's structure and ground state.", "r²SCAN puts the magnetic metals Cr, Fe and Co too low in energy beside many of their compounds, so one that has been made can seem unstable, most of all where that element is among its competing phases.", "The magnetic orders were compared without spin–orbit coupling, which is strong on Ru, and can change which is lowest.", "r²SCAN can give a metal moments that are too large, or that the real one lacks, and can choose the wrong order."], "structure": {"cell": {"a": 5.412, "b": 4.295, "c": 5.41, "beta": 120.13}, "sites": [["Cr", "1a", 0, 0, 0], ["Cr", "1b", 0.3333, 0.5, 0.6655], ["Ru", "1a", 0.0015, 0, 0.5026], ["Ru", "1a", 0.4972, 0, 0.9965], ["Ru", "1b", 0.8355, 0.5, 0.6675], ["Ir", "1a", 0.4995, 0, 0.5017], ["Ir", "1b", 0.3303, 0.5, 0.1619], ["Ir", "1b", 0.8331, 0.5, 0.1633]], "relaxed_in": "r²SCAN", "starting_structure": "a calculated one from the Open Quantum Materials Database"}, "values": {"sites": {"Ru1": {"isomer_shift_mm_per_s": -0.03, "quadrupole_coupling_mm_per_s": 0.07, "Vzz_1e21_V_per_m2": 0.89, "asymmetry": 0.7, "Vzz_axis": "towards a neighbouring Cr", "contact_hyperfine_field_T": null}, "Ru2": {"isomer_shift_mm_per_s": -0.04, "quadrupole_coupling_mm_per_s": 0.08, "Vzz_1e21_V_per_m2": 0.98, "asymmetry": 0.67, "Vzz_axis": "towards a neighbouring Cr", "contact_hyperfine_field_T": null}, "Ru3": {"isomer_shift_mm_per_s": -0.04, "quadrupole_coupling_mm_per_s": -0.08, "Vzz_1e21_V_per_m2": -1.0, "asymmetry": 0.44, "Vzz_axis": "at 54° to its shortest bond (to Cr)", "contact_hyperfine_field_T": null}}, "mean_isomer_shift_mm_per_s": -0.04}, "ground_state": {"method": "r²SCAN", "program": "dft", "energy_above_hull_meV_per_atom": 17, "magnetic_order": "ferrimagnetic"}, "notes_on_the_results": {"notes": ["At Ru1 the calculation gives a contact hyperfine field of +1.8 T, counted as positive along the crystal's net spin moment.", "At Ru2 the calculation gives a contact hyperfine field of +1.3 T, counted as positive along the crystal's net spin moment.", "At Ru3 the calculation gives a contact hyperfine field of +0.1 T, counted as positive along the crystal's net spin moment.", "By Löwdin's projections, Ru1's d orbitals hold 7.24 electrons, and dxy + dx²−y² − (dxz + dyz)/2 − dz² is −0.02, with z along the axis of Vzz; Ru2's d orbitals hold 7.23 electrons, and dxy + dx²−y² − (dxz + dyz)/2 − dz² is −0.02, with z along the axis of Vzz; Ru3's d orbitals hold 7.23 electrons, and dxy + dx²−y² − (dxz + dyz)/2 − dz² is +0.02, with z along the axis of Vzz. These counts move charge from anions to cations, so they compare only between sites with like neighbours, and to about 0.03 electron. A positive imbalance makes Vzz more positive, but uneven p orbitals, which aren't counted, often outweigh it."]}, "run_times": {"this_property": ["r²SCAN single point with electric field gradients, 2 runs (8 atoms, spin-polarised): 2.6 min (1,728 k-points) and 4.4 min (3,510 k-points) on 16 vCPUs (AMD EPYC).", "r²SCAN single point (8 atoms, 900 k-points, spin-polarised): 93 s on 16 vCPUs (AMD EPYC).", "Together these used 2.3 vCPU-hours."]}}